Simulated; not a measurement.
{"formula": "Gd2CrSbO7", "space_group": "Imma", "property": "relaxed structure and formation energy", "method": {"name": "r²SCAN+U (U = 1 eV on Cr)", "program": "dft", "known_error": "On oxides and halides with a U in our tests, it missed measured formation enthalpies by 0.03 eV per atom and volumes by 1% on average. Its competing phases and elements may have used any of our builds. Put on one zero, their energies agreed within 0.13 meV per atom in nine of ten, but about one magnetic run in fifty ended in another state."}, "notes": ["A learned potential took the relaxation's first steps, and DFT finished it. No distortion of lower symmetry was looked for, except any that an order of spins or orbitals brings, so the crystal may be unstable against one.", "The values with spin–orbit coupling rest on a further run, with no atom moved and the spins started along c. All the others leave it out.", "The hull is built from a list of measured and predicted phases of these elements, in the same method. Most of those were relaxed by a learned potential and then loosely by DFT, which in a few left the potential's cell as it was.", "The energies of the metals with a U, and of O₂, F₂ and Cl₂, each have a shift that is fitted to measured formation enthalpies.", "A label such as Gd1 counts that element's sites, in the structure's order.", "Our list of phases has no other structure of this formula, so none was compared.", "The relaxed crystal is itself among the listed phases, one from the Materials Project.", "In our tests on oxides, the gap in r²SCAN with a U missed measured ones by 0.5 eV on average, and was about as often too wide as too narrow.", "r²SCAN+U can choose the wrong magnetic order, or give one to a crystal that really has none."], "caution": "Some of these results are doubtful; see the notes after them.", "values": {"formation_energy_eV_per_atom": -2.908, "energy_above_hull_meV_per_atom": 0, "band_gap_eV": 2.07, "gap_is_direct": false, "least_direct_gap_eV": 2.58, "density_g_per_cm3": 7.35, "volume_Å3_per_atom": 12.33, "magnetic_order": "ferrimagnetic", "kind_of_order_is_decided_in_this_method": false, "net_moment_μB_per_formula_unit": 10.0, "formation_energy_with_spin_orbit_eV_per_atom": -2.904, "band_gap_with_spin_orbit_eV": 2.07, "dimensions_of_bonding": 3, "is_polar": false, "nearest_neighbours_Å": {"Sb–O": 1.97, "Cr–O": 2.02, "Gd–O": 2.2}, "neighbours": {"Gd1": "8 O (2 at 2.25, 2 at 2.48 and 4 at 2.53 Å)", "Gd2": "8 O (2 at 2.20, 4 at 2.50 and 2 at 2.52 Å, the nearest two 180° apart)", "Cr": "6 O at 2.02 Å [CrO₆ octahedron, angles 81 to 99°]", "Sb": "6 O (4 at 1.97 and 2 at 2.00 Å) [SbO₆ octahedron, angles 83 to 97°]", "O1": "4 Gd (2 at 2.20 and 2 at 2.25 Å)", "O2": "2 Sb at 2.00 Å (132° apart) and 2 Gd at 2.52 Å", "O3": "2 Cr at 2.02 Å (128° apart) and 2 Gd at 2.48 Å", "O4": "1 Sb at 1.97 Å, 1 Cr at 2.02 Å (Sb–O–Cr 131°) and 2 Gd at 2.50 and 2.53 Å"}, "shortest_distances_of_other_pairs_Å": {"Gd–Gd": 3.63, "Gd–Sb": 3.63, "Cr–Cr": 3.63, "Gd–Cr": 3.63, "Cr–Sb": 3.63, "Sb–Sb": 3.65}, "lowest_mixture_of_other_formulas": [{"formula": "GdSbO4", "space_group": "P2_1/c", "share_of_atoms": 0.545, "formation_energy_eV_per_atom": -2.672, "structure_is_by_analogy": true}, {"formula": "GdCrO3", "space_group": "Pnma", "share_of_atoms": 0.455, "formation_energy_eV_per_atom": -3.168, "structure_is_from": "the Materials Project"}], "energy_above_that_mixture_meV_per_atom": -11}, "measured": ["Measured on Gd2CrSbO7 (alloy, Fd-3m): saturation moment per atom 1.527 μB (1.8 K, magnetisation isotherm)."], "structure": {"cell": {"a": 7.253, "b": 7.309, "c": 10.237}, "sites": [["Gd", "4a", 0, 0, 0], ["Gd", "4c", 0.25, 0.25, 0.25], ["Cr", "4d", 0.25, 0.25, 0.75], ["Sb", "4b", 0, 0, 0.5], ["O", "4e", 0, 0.25, 0.1275], ["O", "4e", 0, 0.25, 0.4214], ["O", "4e", 0, 0.25, 0.8367], ["O", "16j", 0.2018, 0.0405, 0.6258]], "relaxed_in": "r²SCAN+U (U = 1 eV on Cr)", "before_relaxation": {"source": "a calculated one from the Materials Project", "space_group": "Imma", "cell": {"a": 7.257, "b": 7.302, "c": 10.236}, "sites": [["Gd", "4a", 0, 0, 0], ["Gd", "4c", 0.25, 0.25, 0.25], ["Cr", "4d", 0.25, 0.25, 0.75], ["Sb", "4b", 0, 0, 0.5], ["O", "4e", 0, 0.25, 0.1275], ["O", "4e", 0, 0.25, 0.421], ["O", "4e", 0, 0.25, 0.8361], ["O", "16j", 0.202, 0.0408, 0.6257]]}}, "notes_on_the_results": {"notes": ["Through its 8 O, Gd1 shares edges with 6 Gd, 4 Cr and 2 Sb. Through its 8 O, Gd2 shares edges with 6 Gd, 2 Cr and 4 Sb. Through its 6 O, Cr shares edges with 6 Gd, and corners with 2 Cr (Cr–O–Cr 128°) and 4 Sb. Through its 6 O, Sb shares edges with 6 Gd, and corners with 4 Cr and 2 Sb (Sb–O–Sb 132°).", "The formation energy is relative to ferromagnetic hcp Gd, Cr's fitted energy, rhombohedral Sb and O₂'s fitted energy.", "The magnetic order is undecided, since the lowest states are too close to rank with confidence.", "Occupations of the d shells' natural orbitals, out of 1 for each spin, with U = 1 eV on Cr: Cr, majority 0.98 × 3, 0.32, 0.28 and minority 0.24, 0.21, 0.09, 0.08, 0.06.", "The band gap is indirect, from the zone-boundary point k = (0, 0, 1) to Γ. Both edges of the gap belong to the majority spin. The least direct gap within one spin lies at Γ. Here k is in the reciprocal axes of the conventional cell."]}, "run_times": {"relaxation_and_ground_state": ["The learned potential PET-OMat, first guess at the structure, which DFT may not use (22 atoms): 9 s on 4 vCPUs (AMD EPYC).", "r²SCAN+U single point, 10 runs (22 atoms, spin-polarised): from 22 s (48 k-points, light settings) to 85 s (144 k-points) on 4 vCPUs, summing to 6.4 min.", "r²SCAN+U single point, 28 runs (spin-polarised): from 7 s (22 atoms, 5×5×5 k-mesh) to 54 s (44 atoms, 24 k-points, light settings) on 16 vCPUs, summing to 10 min.", "r²SCAN+U relaxation (22 atoms, 48 k-points, spin-polarised, 6 steps): 15 s on 16 vCPUs (Intel Xeon).", "r²SCAN+U single point with band energies (22 atoms, 144 k-points, bands at 77 k-points, spin-polarised): 4 s on one H100 GPU.", "r²SCAN+U single point with band energies (22 atoms, 144 k-points, bands at 10 k-points, spin-polarised): 49 s on 16 vCPUs (Intel Xeon).", "r²SCAN+U single point with band energies (22 atoms, 3×3×3 k-mesh, bands at 15 k-points, spin-polarised): 23 s on 4 vCPUs (Intel Xeon).", "r²SCAN+U+SOC single point with band energies (22 atoms, 3×3×3 k-mesh, bands at 15 k-points): 17 s on 16 vCPUs (AMD EPYC 9R45).", "Together these used 3.6 vCPU-hours and 4 s of an H100."]}}